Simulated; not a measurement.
{"formula": "RbBSe3", "space_group": "P2_1/c", "property": "point defect", "of": {"defect": "O on Se's site", "site": ["Se", "4e", 0.0353, 0.6921, 0.8633]}, "method": {"name": "HSE06 supercell at one k-point, with the atoms held where r²SCAN+rVV10 left them after a search in PBEsol, and corrected for its size", "program": "VASP 6.6.1, with our DFT code for the band gap and the permittivities, and pydefect 0.10.1 for the correction", "known_error": "This sort of defect wasn't checked systematically, but donors' levels deeper than 0.1 eV were 0.3 eV from measured ones on average, and anion vacancies' 0.5 eV; it binds localised holes less deeply than our study in r²SCAN, by up to 2 eV in the widest gaps."}, "notes": ["Charges from +2 to −2 were calculated, in a supercell of 60 atoms whose images lie 10.6 Å apart. There, at one mean-value k-point, away from Γ, VASP relaxed 19 defect structures with PBEsol, and then, with r²SCAN+rVV10, the best at each charge that the defect held. A relaxation stops, often at its first step in the second functional, once it is predicted to gain under 4 meV more in the first or 8 meV in the second, and that gain is counted. One that runs out of steps may have up to 50 meV left. The size correction (after Kumagai and Oba) uses a static permittivity of 6.1 to 9.7 by axis. Of three sites it is on the one that is lowest at a charge of 0, by 1.15 and 1.19 eV in PBEsol. Its other charges were started only there, and on another site its levels may differ.", "An electron that might trap itself beside it wasn't sought. Only the nearest neighbours are listed, so longer bonds may be left out.", "The remaining notes are on the crystal's structure and ground state.", "The gap in r²SCAN+rVV10 is typically 20 to 30% too narrow, by our tests."], "caution": "Some of these results are doubtful; see the notes after them.", "structure": {"cell": {"a": 7.211, "b": 12.312, "c": 6.169, "beta": 105.11}, "sites": [["Rb", "4e", 0.2437, 0.0764, 0.2948], ["B", "4e", 0.1982, 0.7294, 0.1789], ["Se", "4e", 0.0353, 0.6921, 0.8633], ["Se", "4e", 0.2969, 0.5872, 0.3384], ["Se", "4e", 0.4427, 0.6805, 0.6767]], "relaxed_in": "r²SCAN+rVV10", "starting_structure": "a measured one from the Crystallography Open Database"}, "values": {"host_band_gap_eV": 2.5, "stable_charges": null, "transition_levels": [{"charges": "0/-2", "above_valence_band_eV": null, "below_conduction_band_eV": null}]}, "ground_state": {"method": "r²SCAN+rVV10", "program": "our DFT code", "energy_above_hull_meV_per_atom": 0, "magnetic_order": "none"}, "notes_on_the_results": {"notes": ["VASP then ran HSE06 on four of the defect's structures and on the perfect cell, with the atoms held. Those are the states that were stable in r²SCAN or might become so, and the hybrid hasn't tested any other charge. The valence-band top is the perfect cell's highest level, moved by r²SCAN's step from its k-point to the true top, and the gap of 2.5 eV is HSE06's by our DFT code.", "The study in r²SCAN has these doubts. At a charge of −1, but for the move of the conduction-band bottom to HSE06's, electrons are bound hardly more deeply than in the perfect crystal, if at all, and may lie on the host. So that charge isn't counted. Whether a charge more negative than 0 is stable isn't known, since that turns on an energy that this method can't give. The hybrid ran only on its structures, so a level beside a charge of −1 isn't settled here either.", "As the Fermi level rises through the gap, the defect's charge seems to go from 0 to −2. (0/−2) isn't settled, and came out 1.97 eV above the valence-band top and 0.53 eV below the conduction-band bottom. It takes more than one electron at once, but there the charge −1 lies 0.01 eV higher, so near that a negative U isn't shown. No positive state was found to be stable in the gap (though the crossing (+1/0) lies only 0.22 eV inside the valence band).", "Counting from the valence-band top, the study from r²SCAN+rVV10's energies, in the same gap, has (+1/0) at 0.12 eV; (0/−1) at 1.72 eV; (−1/−2) at 1.85 eV. That study's energy at a charge of +1 isn't plain r²SCAN's, whose self-interaction tends to spread a carrier. The trapped hole's energy is taken from its orbital, as calculated in the same structure without that carrier. Not all of that study's levels are settled.", "At a charge of 0, it has 2 B at 1.42 to 1.45 Å, where Se had 2 B at 2.05 to 2.07 Å, and lies 0.7 Å off the site. At a charge of −2, it has 2 B at 1.42 Å, where Se had 2 B at 2.05 to 2.07 Å, and lies 0.9 Å off the site, and one Se atom has moved 1.4 Å towards the defect's site.", "HSE06 often makes so wide a gap too narrow, by a few tenths of an eV or, in the widest, by over 2 eV, so levels may lie further from one edge or both than is given, and one just inside the true gap may be missed."]}, "run_times": {"this_property": ["Our DFT code, r²SCAN single point (20 atoms, 18 k-points): 28 s on 4 vCPUs (AMD EPYC).", "Our DFT code, r²SCAN single point (20 atoms, 90 k-points): 13 s on 16 vCPUs (AMD EPYC).", "Our DFT code, r²SCAN single point with band energies, 3 runs (20 atoms, 18 k-points): from 12 s (bands at 24 k-points) to 17 s (bands at 60 k-points) on 16 vCPUs (AMD EPYC), summing to 42 s.", "Our DFT code, r²SCAN single point with band energies (20 atoms, 18 k-points, bands at 12 k-points): 42 s on 4 vCPUs (AMD EPYC).", "Our DFT code, HSE06 single point with band energies (20 atoms, 18 k-points, bands at 4 k-points): 1.8 min on 32 vCPUs (AMD EPYC).", "Our DFT code, r²SCAN single point with band energies (20 atoms, 40 k-points, bands at 4 k-points): 18 s on 4 vCPUs (AMD EPYC).", "Our DFT code, r²SCAN DFPT Γ-point phonons, permittivity and Born charges with their ground state (20 atoms, 40 k-points, further k-points of its own for the field's response): 3.2 min on 16 vCPUs (Intel Xeon).", "pydefect, finite-size charge corrections, 36 runs: 2 to 9 s each on 4 vCPUs (AMD EPYC), summing to 2.4 min.", "Its runs, timed or not, include those on the perfect crystal, and the semilocal search for the defect's structures."]}}